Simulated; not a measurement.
{"series": "Selective deposition: a molecule's loss from a layer of Hhfac [hexafluoroacetylacetone (enol)] on each surface, by H₂ [hydrogen]", "what_changes": "the surface", "about": "These values are gathered from the members' own records, and the series may have further members that aren't given here. A pair of members is compared in the methods that have both. The methods disagree on it if two put it in opposite orders, each by more than any stated margin, and it's otherwise too close to tell if one is within that margin. Signs are counted likewise. A percentage is null where the mean size is within the margin. Agreement between methods doesn't show that they're right.", "quantities": [{"quantity": "the energy of the fastest reaction's top, from the reactants, in eV", "methods_and_checks": ["Each member is the first loss from one small, full layer, of a molecule from its better-held half (or of the nearest pairs, for a disulfide). A molecule's going back as it came is left out of the losses by heat. Which sorts were searched depends on what lies near those molecules, such as a proton of the face's, so a difference between members may be their packings' doing. A lower path, or another reaction altogether, may exist. Plane-wave PAW DFT on slabs in the DFT code. Learned potentials proposed the structures, r²SCAN+rVV10 converged them, and any other method is a single point on those. Energies have no zero-point terms. The fastest of the searched reactions is taken for each member, by transition-state theory at 250 °C and 10 Pa, so its sort can change along the series. No rate can exceed the gas's collisions with a site. A star marks what is bound to the surface, and an amorphous face is one small patch, whose sites may not be typical. A product can fall back until its by-product leaves, or until a further step uses it up, which is assumed to take a second. An H atom that splits off an arriving molecule on a metal is assumed not to return. This method's transition states missed our check against measurements: r²SCAN+rVV10 put 18 of 19, mostly of small molecules on silicon and metals, lower against the gas than experiments do, and was off by 0.38 eV on average (76% of their mean size, or 3.7 decades in a rate at 250 °C), and rev-vdW-DF2 by 0.30 eV (59%). A second check judged r²SCAN+rVV10's mean errors by pass marks that we fixed beforehand. Its measurements are mostly of small molecules, and its desorptions mostly of weakly bound ones, near 200 K. The 55 free-energy barriers to desorption from metals were 22% off, mostly too high, which passes, but is no better than guessing one value for all (rev-vdW-DF2 was 30% off, mostly too low, and misses). Without Au and Ag r²SCAN+rVV10's error is 32%, which would miss. The 31 on bare oxides and graphite were 18% off, which passes (rev-vdW-DF2 was 29% off, and misses). The 20 prefactors of desorption were 1.5 decades off, mostly too high, which only just passes, but is no better than guessing one value for all. The 16 free-energy barriers to a first reaction on metals were 26% off, mostly too low, which misses (rev-vdW-DF2 was 26% off, mostly too low, and misses). The 14 free-energy barriers to a layer's decomposition on metals were 51% off, mostly too high, which misses, and is no better than guessing one value for all (rev-vdW-DF2 was 50% off, and misses). The worst was four times too high, in a perfect layer that left its fragments no free site, and 3 more layers gave no value. The 10 chances that a precursor reacts at a collision were 4.2 decades off, too high in 8, which misses, and is no better than guessing one value for all (rev-vdW-DF2 was 4.0 decades off, too high in 8, and misses). About half of those references are our estimates from the dose that saturates a face, whereas the calculation is for its best site. The 12 chances that H₂ or CH₄ reacts at a collision with a metal were 1.6 decades off, too high in 12, which passes (rev-vdW-DF2 was 1.0 decades off, too high in 10, and passes). The 43 full layers' densities were 27% off, which misses. On metals the outcome was right for 42 of 43 molecules that react on heating, and 18 of 27 that leave whole, which misses. Another 5 of its slowest cases hadn't ended. No rate was checked for a precursor of Mo, Ru or Hf, on a native oxide, or for any precursor on a layer. These are calculated steps on ideal slabs, and no forecast of whether or where a film grows, even where the methods agree. A rule that we built on such steps called 22 of 50 published cases of selective deposition rightly (44%), where always saying “no selectivity” gets 25."], "members": [{"member": "amorphous Al₂O₃ with 7.2 OH per nm²", "note": "C₅HF₆O₂* + H₂ → Hhfac + H*. In r²SCAN+rVV10 its products lie 0.65 eV above that top, which can matter more to its rate. The layer is crowded, in that its weakest molecule gains 0.9 eV less than a lone one in r²SCAN+rVV10. Any one molecule's loss can relieve that, so a fast loss may only thin the layer.", "r²SCAN+rVV10": 1.7, "rev-vdW-DF2": 1.66, "optB88-vdW": 1.72, "HSE06-D3(BJ)": 1.59, "ωB97M-V": 1.81}, {"member": "amorphous Si₃N₄ with 4.3 NH₂ and 4.3 NH per nm²", "note": "C₅HF₆O₂* + H₂ → Hhfac + H*.", "r²SCAN+rVV10": 1.91, "rev-vdW-DF2": 1.87, "optB88-vdW": 1.93, "HSE06-D3(BJ)": 1.99, "ωB97M-V": 2.22}, {"member": "bare Mo(110)", "note": "C₅HF₆O₂* + H₂ → Hhfac + H*. In r²SCAN+rVV10 its products lie 2.26 eV above that top, which can matter more to its rate. Its cell is the wider one. The layer is crowded, in that its weakest molecule gains 1.4 eV less than a lone one in r²SCAN+rVV10. Any one molecule's loss can relieve that, so a fast loss may only thin the layer. ", "r²SCAN+rVV10": 0.81, "rev-vdW-DF2": 0.92, "optB88-vdW": 1.02}, {"member": "bare TiN(100)", "note": "C₅HF₆O₂* + H₂ → Hhfac + H*. Its saddle is DFT's version of a proposed path's top, and wasn't joined to the reactants and the product, so a higher one may lie on the way. In r²SCAN+rVV10 its products lie 1.43 eV above that top, which can matter more to its rate. Its cell is the wider one. The layer is crowded, in that its weakest molecule gains 1.2 eV less than a lone one in r²SCAN+rVV10. Any one molecule's loss can relieve that, so a fast loss may only thin the layer.", "r²SCAN+rVV10": 1.35, "rev-vdW-DF2": 1.41, "optB88-vdW": 1.41}, {"member": "bare W(110)", "note": "C₅HF₆O₂* + H₂ → Hhfac + H*. In r²SCAN+rVV10 its products lie 2.90 eV above that top, which can matter more to its rate. Its cell is the wider one. The bound molecule has a bond far longer than in the gas (H–H, by 21%), so it's only loosely called whole. ", "r²SCAN+rVV10": 0.74, "rev-vdW-DF2": 0.77, "optB88-vdW": 0.83}, {"member": "methylated amorphous SiO₂ (a model of SiOCH), with 2.8 Si–CH₃ and 1.4 OH per nm²", "note": "C₅HF₆O₂* + H₂ → Hhfac + H*.", "r²SCAN+rVV10": 1.61, "rev-vdW-DF2": 1.55, "optB88-vdW": 1.62, "HSE06-D3(BJ)": 1.6, "ωB97M-V": 1.87}], "agreement": {"margin": 0.03, "all methods": {"on_each_member's_sign": {"agree": 6, "disagree": 0}, "on_each_pair's_order": {"agree": 14, "disagree": 1}}, "rev-vdW-DF2 against r²SCAN+rVV10": {"on_each_member's_sign": {"agree": 6, "disagree": 0}, "on_each_pair's_order": {"agree": 15, "disagree": 0}, "mean_difference": 0.01, "mean_absolute_difference_as_percent_of_the_mean_size": 4.2, "mean_absolute_difference_in_changes_between_members_as_percent_of_their_mean_size": 13.9}, "optB88-vdW against r²SCAN+rVV10": {"on_each_member's_sign": {"agree": 6, "disagree": 0}, "on_each_pair's_order": {"agree": 15, "disagree": 0}, "mean_difference": 0.0683, "mean_absolute_difference_as_percent_of_the_mean_size": 5.0, "mean_absolute_difference_in_changes_between_members_as_percent_of_their_mean_size": 14.2}, "HSE06-D3(BJ) against r²SCAN+rVV10": {"on_each_member's_sign": {"agree": 3, "disagree": 0}, "on_each_pair's_order": {"agree": 2, "disagree": 0, "too_close_to_tell": 1}, "mean_difference": -0.0133, "mean_absolute_difference_as_percent_of_the_mean_size": 3.8, "mean_absolute_difference_in_changes_between_members_as_percent_of_their_mean_size": 63.3}, "ωB97M-V against r²SCAN+rVV10": {"on_each_member's_sign": {"agree": 3, "disagree": 0}, "on_each_pair's_order": {"agree": 2, "disagree": 1}, "mean_difference": 0.227, "mean_absolute_difference_as_percent_of_the_mean_size": 13.0, "mean_absolute_difference_in_changes_between_members_as_percent_of_their_mean_size": 66.7}}}, {"quantity": "the fastest reaction's effective free-energy barrier G at 250 °C and 10 Pa, in eV, such that its rate for a site is (kT/h) exp(−G/kT)", "methods_and_checks": ["Each member is the first loss from one small, full layer, of a molecule from its better-held half (or of the nearest pairs, for a disulfide). A molecule's going back as it came is left out of the losses by heat. Which sorts were searched depends on what lies near those molecules, such as a proton of the face's, so a difference between members may be their packings' doing. A lower path, or another reaction altogether, may exist. Plane-wave PAW DFT on slabs in the DFT code. Learned potentials proposed the structures, r²SCAN+rVV10 converged them, and any other method is a single point on those. Energies have no zero-point terms. The fastest of the searched reactions is taken for each member, by transition-state theory at 250 °C and 10 Pa, so its sort can change along the series. No rate can exceed the gas's collisions with a site. A star marks what is bound to the surface, and an amorphous face is one small patch, whose sites may not be typical. A product can fall back until its by-product leaves, or until a further step uses it up, which is assumed to take a second. An H atom that splits off an arriving molecule on a metal is assumed not to return. This method's transition states missed our check against measurements: r²SCAN+rVV10 put 18 of 19, mostly of small molecules on silicon and metals, lower against the gas than experiments do, and was off by 0.38 eV on average (76% of their mean size, or 3.7 decades in a rate at 250 °C), and rev-vdW-DF2 by 0.30 eV (59%). A second check judged r²SCAN+rVV10's mean errors by pass marks that we fixed beforehand. Its measurements are mostly of small molecules, and its desorptions mostly of weakly bound ones, near 200 K. The 55 free-energy barriers to desorption from metals were 22% off, mostly too high, which passes, but is no better than guessing one value for all (rev-vdW-DF2 was 30% off, mostly too low, and misses). Without Au and Ag r²SCAN+rVV10's error is 32%, which would miss. The 31 on bare oxides and graphite were 18% off, which passes (rev-vdW-DF2 was 29% off, and misses). The 20 prefactors of desorption were 1.5 decades off, mostly too high, which only just passes, but is no better than guessing one value for all. The 16 free-energy barriers to a first reaction on metals were 26% off, mostly too low, which misses (rev-vdW-DF2 was 26% off, mostly too low, and misses). The 14 free-energy barriers to a layer's decomposition on metals were 51% off, mostly too high, which misses, and is no better than guessing one value for all (rev-vdW-DF2 was 50% off, and misses). The worst was four times too high, in a perfect layer that left its fragments no free site, and 3 more layers gave no value. The 10 chances that a precursor reacts at a collision were 4.2 decades off, too high in 8, which misses, and is no better than guessing one value for all (rev-vdW-DF2 was 4.0 decades off, too high in 8, and misses). About half of those references are our estimates from the dose that saturates a face, whereas the calculation is for its best site. The 12 chances that H₂ or CH₄ reacts at a collision with a metal were 1.6 decades off, too high in 12, which passes (rev-vdW-DF2 was 1.0 decades off, too high in 10, and passes). The 43 full layers' densities were 27% off, which misses. On metals the outcome was right for 42 of 43 molecules that react on heating, and 18 of 27 that leave whole, which misses. Another 5 of its slowest cases hadn't ended. No rate was checked for a precursor of Mo, Ru or Hf, on a native oxide, or for any precursor on a layer. These are calculated steps on ideal slabs, and no forecast of whether or where a film grows, even where the methods agree. A rule that we built on such steps called 22 of 50 published cases of selective deposition rightly (44%), where always saying “no selectivity” gets 25."], "members": [{"member": "amorphous Al₂O₃ with 7.2 OH per nm²", "note": "C₅HF₆O₂* + H₂ → Hhfac + H*. In r²SCAN+rVV10 its products lie 0.65 eV above that top, which can matter more to its rate. In r²SCAN+rVV10 that rate is 10^-15.0 s⁻¹. The layer is crowded, in that its weakest molecule gains 0.9 eV less than a lone one in r²SCAN+rVV10. Any one molecule's loss can relieve that, so a fast loss may only thin the layer.", "r²SCAN+rVV10": 2.91, "rev-vdW-DF2": 2.84, "optB88-vdW": 3.01, "HSE06-D3(BJ)": 2.76, "ωB97M-V": 2.99}, {"member": "amorphous Si₃N₄ with 4.3 NH₂ and 4.3 NH per nm²", "note": "C₅HF₆O₂* + H₂ → Hhfac + H*. In r²SCAN+rVV10 that rate is 10^-17.3 s⁻¹.", "r²SCAN+rVV10": 3.14, "rev-vdW-DF2": 3.1, "optB88-vdW": 3.16, "HSE06-D3(BJ)": 3.23, "ωB97M-V": 3.45}, {"member": "bare Mo(110)", "note": "C₅HF₆O₂* + H₂ → Hhfac + H*. In r²SCAN+rVV10 its products lie 2.26 eV above that top, which can matter more to its rate. In r²SCAN+rVV10 that rate is 10^-23.0 s⁻¹. Its cell is the wider one. The layer is crowded, in that its weakest molecule gains 1.4 eV less than a lone one in r²SCAN+rVV10. Any one molecule's loss can relieve that, so a fast loss may only thin the layer. ", "r²SCAN+rVV10": 3.74, "rev-vdW-DF2": 3.03, "optB88-vdW": 3.26}, {"member": "bare TiN(100)", "note": "C₅HF₆O₂* + H₂ → Hhfac + H*. Its saddle is DFT's version of a proposed path's top, and wasn't joined to the reactants and the product, so a higher one may lie on the way. In r²SCAN+rVV10 its products lie 1.43 eV above that top, which can matter more to its rate. In r²SCAN+rVV10 that rate is 10^-17.7 s⁻¹. Its cell is the wider one. The layer is crowded, in that its weakest molecule gains 1.2 eV less than a lone one in r²SCAN+rVV10. Any one molecule's loss can relieve that, so a fast loss may only thin the layer.", "r²SCAN+rVV10": 3.19, "rev-vdW-DF2": 2.66, "optB88-vdW": 3.18}, {"member": "bare W(110)", "note": "C₅HF₆O₂* + H₂ → Hhfac + H*. In r²SCAN+rVV10 its products lie 2.90 eV above that top, which can matter more to its rate. In r²SCAN+rVV10 that rate is 10^-30.6 s⁻¹. Its cell is the wider one. The bound molecule has a bond far longer than in the gas (H–H, by 21%), so it's only loosely called whole. ", "r²SCAN+rVV10": 4.53, "rev-vdW-DF2": 3.8, "optB88-vdW": 3.93}, {"member": "methylated amorphous SiO₂ (a model of SiOCH), with 2.8 Si–CH₃ and 1.4 OH per nm²", "note": "C₅HF₆O₂* + H₂ → Hhfac + H*. In r²SCAN+rVV10 that rate is 10^-15.2 s⁻¹.", "r²SCAN+rVV10": 2.93, "rev-vdW-DF2": 2.87, "optB88-vdW": 2.94, "HSE06-D3(BJ)": 2.92, "ωB97M-V": 3.2}], "agreement": {"margin": 0.05, "all methods": {"on_each_member's_sign": {"agree": 6, "disagree": 0}, "on_each_pair's_order": {"agree": 10, "disagree": 4, "too_close_to_tell": 1}}, "rev-vdW-DF2 against r²SCAN+rVV10": {"on_each_member's_sign": {"agree": 6, "disagree": 0}, "on_each_pair's_order": {"agree": 10, "disagree": 3, "too_close_to_tell": 2}, "mean_difference": -0.357, "mean_absolute_difference_as_percent_of_the_mean_size": 10.5, "mean_absolute_difference_in_changes_between_members_as_percent_of_their_mean_size": 55.4}, "optB88-vdW against r²SCAN+rVV10": {"on_each_member's_sign": {"agree": 6, "disagree": 0}, "on_each_pair's_order": {"agree": 13, "disagree": 0, "too_close_to_tell": 2}, "mean_difference": -0.16, "mean_absolute_difference_as_percent_of_the_mean_size": 6.0, "mean_absolute_difference_in_changes_between_members_as_percent_of_their_mean_size": 47.4}, "HSE06-D3(BJ) against r²SCAN+rVV10": {"on_each_member's_sign": {"agree": 3, "disagree": 0}, "on_each_pair's_order": {"agree": 2, "disagree": 0, "too_close_to_tell": 1}, "mean_difference": -0.0233, "mean_absolute_difference_as_percent_of_the_mean_size": 2.8, "mean_absolute_difference_in_changes_between_members_as_percent_of_their_mean_size": 104.3}, "ωB97M-V against r²SCAN+rVV10": {"on_each_member's_sign": {"agree": 3, "disagree": 0}, "on_each_pair's_order": {"agree": 2, "disagree": 0, "too_close_to_tell": 1}, "mean_difference": 0.22, "mean_absolute_difference_as_percent_of_the_mean_size": 7.3, "mean_absolute_difference_in_changes_between_members_as_percent_of_their_mean_size": 100.0}}}, {"quantity": "the fastest reaction's barrier from the bound molecule, in eV", "methods_and_checks": ["Each member is the first loss from one small, full layer, of a molecule from its better-held half (or of the nearest pairs, for a disulfide). A molecule's going back as it came is left out of the losses by heat. Which sorts were searched depends on what lies near those molecules, such as a proton of the face's, so a difference between members may be their packings' doing. A lower path, or another reaction altogether, may exist. Plane-wave PAW DFT on slabs in the DFT code. Learned potentials proposed the structures, r²SCAN+rVV10 converged them, and any other method is a single point on those. Energies have no zero-point terms. The fastest of the searched reactions is taken for each member, by transition-state theory at 250 °C and 10 Pa, so its sort can change along the series. No rate can exceed the gas's collisions with a site. A star marks what is bound to the surface, and an amorphous face is one small patch, whose sites may not be typical. A product can fall back until its by-product leaves, or until a further step uses it up, which is assumed to take a second. An H atom that splits off an arriving molecule on a metal is assumed not to return. This method's transition states missed our check against measurements: r²SCAN+rVV10 put 18 of 19, mostly of small molecules on silicon and metals, lower against the gas than experiments do, and was off by 0.38 eV on average (76% of their mean size, or 3.7 decades in a rate at 250 °C), and rev-vdW-DF2 by 0.30 eV (59%). A second check judged r²SCAN+rVV10's mean errors by pass marks that we fixed beforehand. Its measurements are mostly of small molecules, and its desorptions mostly of weakly bound ones, near 200 K. The 55 free-energy barriers to desorption from metals were 22% off, mostly too high, which passes, but is no better than guessing one value for all (rev-vdW-DF2 was 30% off, mostly too low, and misses). Without Au and Ag r²SCAN+rVV10's error is 32%, which would miss. The 31 on bare oxides and graphite were 18% off, which passes (rev-vdW-DF2 was 29% off, and misses). The 20 prefactors of desorption were 1.5 decades off, mostly too high, which only just passes, but is no better than guessing one value for all. The 16 free-energy barriers to a first reaction on metals were 26% off, mostly too low, which misses (rev-vdW-DF2 was 26% off, mostly too low, and misses). The 14 free-energy barriers to a layer's decomposition on metals were 51% off, mostly too high, which misses, and is no better than guessing one value for all (rev-vdW-DF2 was 50% off, and misses). The worst was four times too high, in a perfect layer that left its fragments no free site, and 3 more layers gave no value. The 10 chances that a precursor reacts at a collision were 4.2 decades off, too high in 8, which misses, and is no better than guessing one value for all (rev-vdW-DF2 was 4.0 decades off, too high in 8, and misses). About half of those references are our estimates from the dose that saturates a face, whereas the calculation is for its best site. The 12 chances that H₂ or CH₄ reacts at a collision with a metal were 1.6 decades off, too high in 12, which passes (rev-vdW-DF2 was 1.0 decades off, too high in 10, and passes). The 43 full layers' densities were 27% off, which misses. On metals the outcome was right for 42 of 43 molecules that react on heating, and 18 of 27 that leave whole, which misses. Another 5 of its slowest cases hadn't ended. No rate was checked for a precursor of Mo, Ru or Hf, on a native oxide, or for any precursor on a layer. These are calculated steps on ideal slabs, and no forecast of whether or where a film grows, even where the methods agree. A rule that we built on such steps called 22 of 50 published cases of selective deposition rightly (44%), where always saying “no selectivity” gets 25."], "members": [{"member": "amorphous Si₃N₄ with 4.3 NH₂ and 4.3 NH per nm²", "note": "C₅HF₆O₂* + H₂ → Hhfac + H*.", "r²SCAN+rVV10": 1.97, "rev-vdW-DF2": 1.93, "optB88-vdW": 2.02, "HSE06-D3(BJ)": 2.06, "ωB97M-V": 2.29}, {"member": "bare Mo(110)", "note": "C₅HF₆O₂* + H₂ → Hhfac + H*. In r²SCAN+rVV10 its products lie 2.26 eV above that top, which can matter more to its rate. Its cell is the wider one. The layer is crowded, in that its weakest molecule gains 1.4 eV less than a lone one in r²SCAN+rVV10. Any one molecule's loss can relieve that, so a fast loss may only thin the layer. ", "r²SCAN+rVV10": 1.3, "rev-vdW-DF2": 1.28, "optB88-vdW": 1.32}, {"member": "bare TiN(100)", "note": "C₅HF₆O₂* + H₂ → Hhfac + H*. Its saddle is DFT's version of a proposed path's top, and wasn't joined to the reactants and the product, so a higher one may lie on the way. In r²SCAN+rVV10 its products lie 1.43 eV above that top, which can matter more to its rate. Its cell is the wider one. The layer is crowded, in that its weakest molecule gains 1.2 eV less than a lone one in r²SCAN+rVV10. Any one molecule's loss can relieve that, so a fast loss may only thin the layer.", "r²SCAN+rVV10": 1.58, "rev-vdW-DF2": 1.58, "optB88-vdW": 1.61}, {"member": "bare W(110)", "note": "C₅HF₆O₂* + H₂ → Hhfac + H*. In r²SCAN+rVV10 its products lie 2.90 eV above that top, which can matter more to its rate. Its cell is the wider one. The bound molecule has a bond far longer than in the gas (H–H, by 21%), so it's only loosely called whole. ", "r²SCAN+rVV10": 1.4, "rev-vdW-DF2": 1.27, "optB88-vdW": 1.26}, {"member": "methylated amorphous SiO₂ (a model of SiOCH), with 2.8 Si–CH₃ and 1.4 OH per nm²", "note": "C₅HF₆O₂* + H₂ → Hhfac + H*.", "r²SCAN+rVV10": 1.65, "rev-vdW-DF2": 1.6, "optB88-vdW": 1.69, "HSE06-D3(BJ)": 1.67, "ωB97M-V": 1.93}], "agreement": {"margin": 0.03, "all methods": {"on_each_member's_sign": {"agree": 5, "disagree": 0}, "on_each_pair's_order": {"agree": 8, "disagree": 1, "too_close_to_tell": 1}}, "rev-vdW-DF2 against r²SCAN+rVV10": {"on_each_member's_sign": {"agree": 5, "disagree": 0}, "on_each_pair's_order": {"agree": 8, "disagree": 0, "too_close_to_tell": 2}, "mean_difference": -0.048, "mean_absolute_difference_as_percent_of_the_mean_size": 3.0, "mean_absolute_difference_in_changes_between_members_as_percent_of_their_mean_size": 18.2}, "optB88-vdW against r²SCAN+rVV10": {"on_each_member's_sign": {"agree": 5, "disagree": 0}, "on_each_pair's_order": {"agree": 9, "disagree": 1}, "mean_difference": 0.0, "mean_absolute_difference_as_percent_of_the_mean_size": 3.5, "mean_absolute_difference_in_changes_between_members_as_percent_of_their_mean_size": 25.2}, "HSE06-D3(BJ) against r²SCAN+rVV10": {"on_each_member's_sign": {"agree": 2, "disagree": 0}, "on_each_pair's_order": {"agree": 1, "disagree": 0}, "mean_difference": 0.055, "mean_absolute_difference_as_percent_of_the_mean_size": 3.0, "mean_absolute_difference_in_changes_between_members_as_percent_of_their_mean_size": 21.9}, "ωB97M-V against r²SCAN+rVV10": {"on_each_member's_sign": {"agree": 2, "disagree": 0}, "on_each_pair's_order": {"agree": 1, "disagree": 0}, "mean_difference": 0.3, "mean_absolute_difference_as_percent_of_the_mean_size": 16.6, "mean_absolute_difference_in_changes_between_members_as_percent_of_their_mean_size": 12.5}}}]}